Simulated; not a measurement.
{"formula": "SrWO4", "space_group": "P4/nbm", "property": "band gap", "method": {"name": "HSE06, without phonons or spin–orbit coupling, but for the values that name the coupling", "program": "dft"}, "notes": ["The change that spin–orbit coupling makes to the gap is from HSE06 made self-consistent with it."], "structure": {"origin_choice": 2, "cell": {"a": 5.864, "c": 5.079}, "sites": [["Sr", "2a", 0.25, 0.25, 0], ["W", "2d", 0.75, 0.25, 0.5], ["O", "8m", 0.0825, 0.9175, 0.2777]], "relaxed_in": "r²SCAN", "starting_structure": "a guess, made by putting other elements into another crystal's structure, and relaxing or resizing it with learned potentials"}, "values": {"band_gap_eV": 5.36, "gap_type": "direct", "valence_top_at": "Γ", "conduction_bottom_at": "Γ", "least_direct_gap_eV": 5.36, "band_gap_with_spin_orbit_eV": 5.34, "least_direct_gap_with_spin_orbit_eV": 5.34}, "ground_state": {"method": "r²SCAN", "program": "dft", "energy_above_hull_meV_per_atom": 46, "band_gap_eV": 4.29, "band_gap_with_spin_orbit_eV": 4.26, "magnetic_order": "none"}, "notes_on_the_results": {"notes": ["The remaining notes are on the crystal's structure and ground state.", "The crystal's relaxation began in space group P2/c with 12 atoms in the primitive cell, and ended within 0.03 Å of the higher symmetry of space group P4/nbm.", "The crystal lies 46 meV per atom above another structure of this formula, one from the Materials Project in space group I4_1/a."], "on_the_method": {"known_error": "In our tests on 35 oxides of early transition metals to which it gave over 4 eV, HSE06's gap was always wider than the measured one, mostly an edge of absorption, by 1.0 eV on average."}}, "run_times": {"this_property": ["HSE06 single point with band energies (12 atoms, 36 k-points, bands at 5 k-points): 15 s on 16 vCPUs (AMD EPYC).", "HSE06 single point (12 atoms, 36 k-points): 10 s on 16 vCPUs (AMD EPYC).", "HSE06+SOC single point (12 atoms, 36 k-points): 34 s on 16 vCPUs (AMD EPYC).", "Together these used 16 vCPU-minutes."]}}